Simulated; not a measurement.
{"formula": "Na2MnSnCl6", "space_group": "R3", "property": "effective masses", "method": {"name": "r²SCAN+U+rVV10 without spin–orbit coupling or phonons, as the bare bands' conductivity masses, averaged over each edge's carriers at 300 K", "program": "The DFT code and BoltzTraP2 26.3.1", "known_error": "We have no test on magnets, whose masses depend strongly on the functional and the U."}, "notes": ["A carrier's mass is the harmonic mean over directions.", "The distance to the next band is the least at one k-point, among the states within 0.1 eV of the edge.", "The masses are averaged over magnetic domains.", "Spin–orbit coupling on its heavy atoms can change the masses markedly.", "The moments are held in their order, which a real crystal may have lost at 300 K. Another order, even of nearly the same energy, can halve or double a heavy mass.", "These masses can depend strongly on the U, and with the same U two codes differed by a quarter in one of our tests. Real carriers in such a crystal may hop as small polarons, which are left out.", "The remaining notes are on the crystal's structure and ground state.", "In our tests on five chlorides and bromides, the gap in r²SCAN with a U was up to 1.5 eV too narrow.", "With spin–orbit coupling a gap in r²SCAN+U+rVV10 is usually too narrow, so it needn't be nearer the real one than the gap without.", "r²SCAN+U+rVV10 can choose the wrong magnetic order, or give one to a crystal that really has none."], "structure": {"cell": {"a": 6.839, "c": 18.466}, "sites": [["Na", "3a", 0, 0, 0], ["Na", "3a", 0, 0, 0.4922], ["Mn", "3a", 0, 0, 0.6921], ["Sn", "3a", 0, 0, 0.1969], ["Cl", "9b", 0.0062, 0.363, 0.4278], ["Cl", "9b", 0.041, 0.6682, 0.2688]], "relaxed_in": "r²SCAN+U+rVV10 (U = 1.7 eV on Mn)", "starting_structure": "a calculated one from the Alexandria database"}, "values": {"electron_mass_mₑ": 3.0, "electron_masses_by_direction_mₑ": {"in the ab plane": 3.2, "along c": 2.5}, "electron_density_of_states_mass_mₑ": 6.9, "effective_density_of_conduction_states_at_300_K_per_cm3": 4.5e+20, "distance_to_the_next_conduction_band_of_its_spin_eV": 0.06, "hole_mass_mₑ": 2.1, "hole_masses_by_direction_mₑ": {"in the ab plane": 2.3, "along c": 1.8}, "hole_density_of_states_mass_mₑ": 1.9, "effective_density_of_valence_states_at_300_K_per_cm3": 6.8e+19, "distance_to_the_next_valence_band_of_its_spin_eV": 0.16}, "ground_state": {"method": "r²SCAN+U+rVV10", "program": "dft", "energy_above_hull_meV_per_atom": 39, "magnetic_order": "antiferromagnetic"}, "notes_on_the_results": {"notes": ["The magnetic cell is twice as large as the crystal's primitive cell. That folds the bands, so the next band can be the same one, brought from another wavevector."]}, "run_times": {"this_property": ["r²SCAN+U+rVV10 single point with band energies, 6 runs (20 atoms, 100 k-points, spin-polarised): from 70 s (bands at 1 k-point) to 3.9 min (bands at 287 k-points) on 16 vCPUs (Intel Xeon), summing to 17 min.", "BoltzTraP2, band interpolation and Boltzmann transport (20 atoms, 14 bands, 576 irreducible k-points): 8 s on 4 vCPUs (AMD EPYC).", "Together these used 4.4 vCPU-hours."]}}